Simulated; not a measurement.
{"formula": "C24H16O4", "space_group": "C2", "property": "band gap", "method": {"name": "HSE06, without phonons or spin–orbit coupling, but for the values that name the coupling", "program": "dft", "known_error": ""}, "notes": ["Coordinates of k are in the reciprocal axes of the conventional cell."], "values": {"band_gap_eV": 3.7, "gap_type": "indirect, but nearly direct", "valence_top_at": "zone-boundary point k = (1, 0, −0.5)", "conduction_bottom_at": "zone-boundary point k = (1, 0, 0)", "least_direct_gap_eV": 3.72, "least_direct_gap_at": "zone-boundary point k = (1, 0, 0)", "band_gap_with_spin_orbit_eV": 3.7}, "structure": {"cell": {"a": 7.924, "b": 6.727, "c": 15.09, "beta": 100.54}, "sites": [["C", "4c", 0.031, 0, 0.2967], ["C", "4c", 0.0354, 0.5285, 0.7567], ["C", "4c", 0.0579, 0.9187, 0.383], ["C", "4c", 0.0671, 0.6649, 0.9151], ["C", "4c", 0.1204, 0.6504, 0.0836], ["C", "4c", 0.1347, 0.6085, 0.8422], ["C", "4c", 0.1343, 0.4014, 0.612], ["C", "4c", 0.1614, 0.4828, 0.6977], ["C", "4c", 0.1712, 0.7445, 0.9999], ["C", "4c", 0.1738, 0.0305, 0.2575], ["C", "4c", 0.1816, 0.1085, 0.1664], ["C", "4c", 0.2229, 0.8688, 0.4279], ["H", "4c", 0.0058, 0.3627, 0.5784], ["H", "4c", 0.0517, 0.8924, 0.5849], ["H", "4c", 0.0973, 0.036, 0.7382], ["H", "4c", 0.1562, 0.493, 0.0886], ["H", "4c", 0.1408, 0.904, 0.0005], ["H", "4c", 0.1953, 0.7158, 0.1446], ["H", "4c", 0.1917, 0.23, -0.002], ["H", "4c", 0.2391, 0.8018, 0.4944], ["O", "4c", 0.0556, 0.1556, 0.1107], ["O", "4c", 0.1193, 0.5012, 0.2637]], "relaxed_in": "r²SCAN+rVV10", "starting_structure": "a measured one from the Crystallography Open Database"}, "ground_state": {"method": "r²SCAN+rVV10", "program": "dft", "energy_above_hull_meV_per_atom": 221, "band_gap_eV": 2.51, "magnetic_order": "none"}, "notes_on_the_results": {"notes": ["At their nearest, the two edges' k-points lie 0.21 Å⁻¹ apart.", "Spin–orbit coupling doesn't change the gap in r²SCAN on this structure, and so is taken not to change HSE06's.", "The remaining notes are on the crystal's structure and ground state.", "Its volume ends 7% smaller than in the measured structure from which it began. The calculation leaves out thermal and zero-point expansion."]}, "run_times": {"this_property": ["HSE06 single point with band energies (44 atoms, 30 k-points, bands at 5 k-points): 79 s on 16 vCPUs (Intel Xeon).", "r²SCAN single point (44 atoms, 24 k-points): 22 s on 4 vCPUs (Intel Xeon).", "r²SCAN single point (44 atoms, 98 k-points): 11 s on 16 vCPUs (AMD EPYC).", "r²SCAN single point with band energies, 3 runs (44 atoms, 24 k-points): from 16 s (bands at 33 k-points) to 48 s (bands at 80 k-points) on 16 vCPUs (Intel Xeon), summing to 82 s.", "r²SCAN+SOC single point with band energies (44 atoms, 24 k-points, with a search for the band edges over many further k-points): 2.1 min on 16 vCPUs (Intel Xeon).", "Together these used 80 vCPU-minutes.", "Of these, the runs added for a study of the band edges with spin–orbit coupling (methods run: r²SCAN, r²SCAN+SOC) used 59 vCPU-minutes.", "A calculation may also rest on runs that weren't added for it."]}}